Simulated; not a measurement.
{"material": "amorphous SiO₂/largely crystalline HfO₂ with an oxide layer of 75% Be and 25% Th", "family": "dipole layers between amorphous silica and largely crystalline hafnia", "design": {"dopant": "Be", "codopant": "Th", "share": 25}, "added_cations_1e14_per_cm2": {"Be": 5.44, "Th": 1.81}, "method": "Learned potentials made this structure. NEP89 quenched the two films, and PET-MAD relaxed them, and then, with every mass set to 25 u, melted the middle of the stack at 5000 K, held it at 3200 K for 4.5 ps, cooled it to 1400 K in 9 ps and then to 100 K, and relaxed it. r²SCAN at 500 eV (PAW, Γ point, dipole correction) then relaxed it for up to 12 steps, towards 0.12 eV/Å. Atoms tagged 0 stayed where the potentials put them, and those tagged 2 moved as one body. The undoped stacks' and crystalline oxides' values were calculated beforehand in the DFT code, with the same PAW files. A threshold shift is the vacuum step of a blank, which is the same stack with a layer of HfO₂, less this stack's.", "check_against_measurements": "This method missed its check: for six elements, differences between mean shifts were 0.32 V off, where 0.25 was allowed and predicting no change gives 0.44. That supports a large change's direction, and not its size. The other quantities are unchecked. No measured shift was compared for Be. No measured shift was compared for Th.", "limits": "There is no silicon channel, gate metal or fixed charge, and the layer was put at the interface by hand. The potentials have no explicit long-range electrostatics. PET-MAD's energies favour large dipoles more than r²SCAN's do, so it probably exaggerates differences between layers. The slab's free faces can set its gap. The melt's height is fixed by an assumed volume for each oxide, which the added thickness mostly repeats.", "note": "This is one small glass. Its step scatters from glass to glass by 0.6 to 1.2 V, depending on the layer, so only the mean of many is a prediction. A state's shares are as the DFT code divides it among the atoms, and another division would give other shares.", "zero_of_the_shifts": "The blank only adds HfO₂ to HfO₂, which should shift nothing, yet its vacuum step lies 0.26 ± 0.05 V from that of the stack with no layer, for an unknown cause. So the zero of these shifts is unsure by about that much, and those from the blank were mostly more negative than the measured ones. This layer's mean shift is negative from the blank and positive from the stack with no layer, so the calculation doesn't show which way it moves a threshold.", "threshold_shift_of_all_cells_V": {"mean": -0.109, "standard_error": 0.065, "cells": 127, "mean_from_the_stack_with_no_layer": 0.157}, "r2SCAN": {"vacuum_step_hafnia_less_silica_eV": -1.412, "slab_gap_eV": 4.304, "highest_filled_state_shares": {"Si": 0.02, "O": 0.93, "Hf": 0.02, "Th": 0.01, "Be": 0.02}, "lowest_empty_state_shares": {"Si": 0.0, "O": 0.39, "Hf": 0.6, "Th": 0.0, "Be": 0.0}, "threshold_shift_V": -0.188, "largest_force_left_eV_per_angstrom": 0.116, "dopants": {"Be": {"effective_coordination_number": 2.82, "oxygen_bond_angstrom": 1.547, "share_of_its_oxygens_on_Si": 0.47, "share_of_its_oxygens_on_Hf": 0.65}, "Th": {"effective_coordination_number": 5.75, "oxygen_bond_angstrom": 2.364, "share_of_its_oxygens_on_Si": 0.38, "share_of_its_oxygens_on_Hf": 0.54}}, "Si_O_Si_bridges": 42, "oxygens_on_one_Si": 12, "O_O_bonds": 0}, "structure_from_the_learned_potentials": {"cell_angstrom": [10.5, 10.5, 28.0], "elements": "Si Si Si Si O Si O O O O O O O O Si O Si O O O O Si Si O Si O Si Si O Si O Si O O Si O O Si Si O Si O O O Si O Si O O O O O O O O Si O O O Si O O O O O O Si O O O Si O O O O Hf Hf Hf O O Hf O Hf O Hf O O Hf O O Hf Hf O O Hf Hf O O Hf Hf O O O O Hf O O Hf O Hf O O Hf O O O O O O O Hf O O O O Hf Hf O O O O O Hf Hf O O O O O O O O Hf Hf Th Be O Be O O O O Be O Be O O Be O O Th Be", "tags": "101101010100101010011001100100000010100100011100110111110010110101011110122222222111122111122121111111221112212121212212111211212211122212122222111111111111111111", "positions_angstrom": [[6.395, 9.03, 13.457], [0.029, 0.477, 6.192], [2.316, 1.844, 12.239], [1.192, 0.969, 9.668], [0.359, 4.674, 5.553], [9.071, 2.322, 10.886], [9.82, 3.483, 7.575], [9.688, 10.141, 12.258], [0.684, 6.24, 7.763], [7.93, 1.264, 11.294], [0.181, 1.954, 5.541], [3.672, 9.9, 7.844], [0.231, 7.25, 10.195], [10.15, 7.222, 5.564], [4.588, 3.934, 9.455], [7.643, 7.976, 5.642], [10.385, 6.02, 9.156], [6.54, 6.491, 7.44], [8.519, 3.264, 5.272], [4.424, 10.093, 10.558], [1.415, 8.348, 12.501], [5.299, 6.483, 8.452], [2.772, 0.63, 7.243], [2.006, 3.477, 12.003], [8.353, 10.163, 11.402], [7.267, 3.893, 7.494], [9.726, 9.904, 8.713], [1.904, 4.639, 10.824], [4.418, 3.445, 7.943], [9.18, 8.419, 6.068], [9.658, 9.838, 5.393], [4.358, 3.107, 6.373], [4.987, 6.878, 5.361], [2.139, 1.494, 8.471], [10.408, 2.444, 13.759], [1.559, 10.446, 6.401], [6.203, 7.437, 13.687], [0.732, 6.16, 6.133], [6.57, 6.749, 5.852], [5.102, 7.972, 9.083], [3.713, 6.039, 6.024], [9.44, 8.628, 7.688], [3.912, 6.239, 7.628], [5.148, 2.858, 10.475], [3.967, 9.111, 9.385], [2.103, 6.056, 11.632], [8.556, 4.02, 8.449], [9.779, 0.637, 7.637], [3.814, 1.439, 12.639], [0.562, 6.601, 14.31], [2.232, 6.563, 5.631], [10.387, 1.831, 10.108], [5.48, 5.304, 9.533], [7.215, 9.254, 12.047], [8.344, 3.349, 9.896], [1.068, 8.148, 14.121], [7.074, 5.351, 5.201], [8.817, 5.601, 8.772], [9.565, 3.054, 12.336], [9.993, 3.36, 5.964], [0.5, 4.732, 10.017], [2.107, 0.948, 10.952], [3.708, 4.437, 5.676], [0.688, 9.957, 9.389], [3.584, 1.677, 6.284], [0.53, 3.639, 14.597], [7.146, 3.866, 5.87], [3.063, 4.359, 9.804], [2.688, 8.231, 10.052], [8.584, 9.81, 9.826], [1.609, 7.581, 11.068], [5.812, 2.971, 5.639], [0.744, 5.533, 19.156], [0.726, 6.668, 22.746], [7.729, 6.668, 22.739], [4.229, 0.049, 21.268], [5.978, 2.714, 22.369], [7.728, 0.051, 21.27], [5.978, 4.184, 20.976], [9.481, 6.713, 20.783], [9.478, 2.714, 22.375], [2.452, 7.915, 18.249], [6.012, 6.931, 18.505], [7.629, 0.076, 19.204], [3.269, 8.799, 16.797], [5.98, 6.712, 20.783], [9.479, 4.185, 20.985], [5.487, 2.81, 12.438], [8.054, 2.417, 18.488], [9.467, 4.948, 17.38], [9.427, 0.914, 18.529], [7.729, 5.299, 21.266], [7.724, 3.862, 22.796], [0.386, 2.194, 17.784], [0.729, 5.301, 21.271], [7.382, 1.253, 15.319], [8.431, 6.898, 15.387], [7.767, 7.84, 17.982], [4.151, 4.372, 17.203], [2.36, 1.288, 18.603], [4.97, 9.715, 13.269], [2.681, 3.248, 18.381], [2.475, 1.465, 20.786], [2.477, 9.437, 20.985], [0.853, 4.133, 17.707], [0.757, 0.129, 19.164], [7.007, 4.083, 12.524], [0.726, 0.052, 21.272], [5.98, 1.462, 20.786], [7.555, 4.086, 17.579], [2.475, 6.716, 20.788], [7.346, 9.632, 14.723], [4.228, 5.3, 21.267], [5.64, 3.264, 18.213], [4.23, 6.666, 22.741], [4.272, 5.589, 15.478], [9.477, 9.436, 20.98], [4.229, 3.859, 22.794], [4.244, 0.542, 19.153], [5.979, 9.434, 20.979], [6.086, 1.335, 18.665], [6.396, 1.605, 13.736], [7.677, 5.541, 19.166], [0.728, 1.419, 22.746], [2.134, 4.997, 16.544], [9.465, 6.627, 18.607], [2.478, 2.713, 22.372], [5.778, 0.963, 16.64], [7.727, 9.11, 22.796], [0.725, 9.111, 22.797], [10.358, 9.158, 14.629], [6.132, 5.517, 17.059], [8.737, 8.637, 16.28], [2.477, 7.964, 22.373], [4.229, 9.108, 22.795], [0.728, 3.862, 22.799], [3.092, 0.374, 16.845], [7.728, 1.419, 22.745], [4.112, 5.841, 18.988], [4.228, 1.417, 22.74], [2.478, 4.186, 20.982], [9.478, 1.465, 20.789], [5.979, 7.962, 22.369], [9.477, 7.963, 22.369], [6.514, 5.491, 14.454], [2.803, 6.796, 19.201], [1.148, 1.475, 13.299], [4.262, 1.398, 16.27], [4.459, 4.252, 13.287], [5.056, 8.216, 17.356], [2.403, 8.271, 15.044], [3.946, 2.854, 15.935], [9.87, 10.355, 13.732], [10.22, 7.963, 17.398], [4.391, 10.41, 12.056], [8.765, 0.181, 16.775], [8.795, 5.34, 13.574], [8.485, 4.24, 12.685], [7.475, 3.321, 15.731], [9.382, 1.324, 14.355], [2.523, 4.972, 14.314], [9.526, 6.251, 14.482]]}, "structure_after_r2SCAN": {"cell_angstrom": [10.5, 10.5, 28.0], "elements": "Si Si Si Si O Si O O O O O O O O Si O Si O O O O Si Si O Si O Si Si O Si O Si O O Si O O Si Si O Si O O O Si O Si O O O O O O O O Si O O O Si O O O O O O Si O O O Si O O O O Hf Hf Hf O O Hf O Hf O Hf O O Hf O O Hf Hf O O Hf Hf O O Hf Hf O O O O Hf O O Hf O Hf O O Hf O O O O O O O Hf O O O O Hf Hf O O O O O Hf Hf O O O O O O O O Hf Hf Th Be O Be O O O O Be O Be O O Be O O Th Be", "tags": "101101010100101010011001100100000010100100011100110111110010110101011110122222222111122111122121111111221112212121212212111211212211122212122222111111111111111111", "positions_angstrom": [[6.325, 9.15, 13.35], [0.029, 0.477, 6.192], [2.311, 1.914, 12.229], [1.19, 0.98, 9.67], [0.359, 4.674, 5.553], [9.12, 2.38, 10.876], [9.82, 3.483, 7.575], [9.68, 10.203, 12.181], [0.684, 6.24, 7.763], [7.96, 1.344, 11.252], [0.181, 1.954, 5.541], [3.672, 9.9, 7.844], [0.205, 7.281, 10.159], [10.15, 7.222, 5.564], [4.604, 3.94, 9.435], [7.643, 7.976, 5.642], [10.367, 6.036, 9.139], [6.54, 6.491, 7.44], [8.519, 3.264, 5.272], [4.378, 10.124, 10.524], [1.427, 8.459, 12.371], [5.299, 6.483, 8.452], [2.772, 0.63, 7.243], [1.973, 3.536, 11.976], [8.332, 10.243, 11.346], [7.267, 3.893, 7.494], [9.726, 9.904, 8.713], [1.904, 4.679, 10.779], [4.418, 3.445, 7.943], [9.18, 8.419, 6.068], [9.658, 9.838, 5.393], [4.358, 3.107, 6.373], [4.987, 6.878, 5.361], [2.139, 1.494, 8.471], [10.436, 2.566, 13.769], [1.559, 10.446, 6.401], [6.129, 7.555, 13.477], [0.732, 6.16, 6.133], [6.57, 6.749, 5.852], [5.115, 7.977, 9.078], [3.713, 6.039, 6.024], [9.44, 8.628, 7.688], [3.912, 6.239, 7.628], [5.202, 2.824, 10.385], [3.974, 9.118, 9.356], [2.107, 6.112, 11.561], [8.556, 4.02, 8.449], [9.779, 0.637, 7.637], [3.824, 1.549, 12.577], [0.561, 6.742, 14.163], [2.232, 6.563, 5.631], [10.406, 1.885, 10.063], [5.485, 5.309, 9.536], [7.133, 9.399, 11.948], [8.366, 3.404, 9.91], [1.087, 8.274, 13.988], [7.074, 5.351, 5.201], [8.817, 5.601, 8.772], [9.642, 3.138, 12.303], [9.993, 3.36, 5.964], [0.503, 4.755, 9.989], [2.055, 0.964, 10.992], [3.708, 4.437, 5.676], [0.68, 9.966, 9.404], [3.584, 1.677, 6.284], [0.519, 3.74, 14.68], [7.146, 3.866, 5.87], [3.083, 4.351, 9.806], [2.68, 8.23, 9.952], [8.558, 9.848, 9.786], [1.6, 7.635, 10.981], [5.812, 2.971, 5.639], [0.698, 5.59, 18.825], [0.707, 6.834, 22.444], [7.71, 6.834, 22.437], [4.21, 0.215, 20.967], [5.959, 2.88, 22.067], [7.71, 0.217, 20.968], [5.96, 4.35, 20.674], [9.462, 6.879, 20.482], [9.459, 2.879, 22.074], [2.534, 8.154, 17.997], [6.038, 7.09, 18.225], [7.593, 0.223, 18.916], [3.35, 9.019, 16.536], [5.961, 6.878, 20.481], [9.46, 4.35, 20.683], [5.52, 2.896, 12.326], [8.023, 2.557, 18.231], [9.418, 5.102, 17.033], [9.413, 1.067, 18.271], [7.71, 5.465, 20.964], [7.706, 4.027, 22.494], [0.347, 2.344, 17.51], [0.71, 5.467, 20.97], [7.364, 1.367, 15.138], [8.413, 7.062, 15.118], [7.79, 7.98, 17.732], [4.149, 4.554, 16.952], [2.321, 1.465, 18.299], [4.875, 9.805, 13.24], [2.638, 3.409, 18.039], [2.456, 1.63, 20.484], [2.458, 9.603, 20.683], [0.804, 4.27, 17.261], [0.741, 0.286, 18.872], [7.074, 4.112, 12.419], [0.708, 0.217, 20.97], [5.961, 1.627, 20.484], [7.54, 4.214, 17.327], [2.456, 6.881, 20.486], [7.303, 9.722, 14.59], [4.21, 5.466, 20.966], [5.615, 3.418, 17.944], [4.211, 6.832, 22.44], [4.326, 5.772, 15.224], [9.459, 9.602, 20.678], [4.21, 4.025, 22.492], [4.212, 0.679, 18.854], [5.96, 9.599, 20.677], [6.051, 1.482, 18.387], [6.408, 1.608, 13.528], [7.673, 5.672, 18.883], [0.709, 1.585, 22.445], [2.19, 5.249, 16.301], [9.48, 6.734, 18.318], [2.459, 2.879, 22.07], [5.715, 1.128, 16.379], [7.708, 9.276, 22.495], [0.706, 9.277, 22.495], [10.418, 9.313, 14.511], [6.156, 5.672, 16.795], [8.746, 8.775, 16.055], [2.458, 8.13, 22.071], [4.21, 9.274, 22.494], [0.71, 4.027, 22.497], [3.06, 0.594, 16.538], [7.71, 1.584, 22.444], [4.112, 6.017, 18.702], [4.209, 1.583, 22.439], [2.46, 4.352, 20.681], [9.459, 1.63, 20.488], [5.96, 8.128, 22.067], [9.458, 8.128, 22.068], [6.556, 5.639, 14.231], [2.839, 7.0, 18.917], [1.183, 1.581, 13.344], [4.224, 1.599, 15.963], [4.499, 4.41, 13.046], [5.123, 8.389, 17.059], [2.452, 8.381, 14.851], [3.948, 3.066, 15.625], [9.925, 10.502, 13.624], [10.249, 8.069, 17.142], [4.343, 10.495, 12.005], [8.744, 0.305, 16.546], [8.858, 5.5, 13.318], [8.545, 4.327, 12.546], [7.452, 3.439, 15.481], [9.387, 1.426, 14.254], [2.602, 5.151, 14.102], [9.533, 6.409, 14.264]]}, "run_times": ["melt and quench of 2 cells with the learned potential PET-MAD, 64 runs (162 atoms): 2,350 to 7,315 s each on 4 vCPUs (AMD EPYC, Intel Xeon).", "r²SCAN relaxation, 128 runs (162 atoms): 141 to 1,270 s each on 16 vCPUs (AMD EPYC, Intel Xeon).", "HSE06 single point, 4 runs (162 atoms): 645 to 1,052 s each on 16 vCPUs (AMD EPYC, Intel Xeon)."]}